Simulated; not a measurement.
{"material": "amorphous ZrO₂", "defect": "Ca in place of Zr", "method": "These results are calculated by density functional theory, in the hybrid HSE06 unless a key names another functional. The film is modelled by 6 periodic cells, with no surface, which were chosen from 12 for a low energy and a wide gap. First the learned potential PET-MAD-S 1.6 quenched them from the melt at about 70 K/ps, with springs to keep hot anions from pairing. r²SCAN then aged each by keeping whichever of over 100 local disturbances lowered it, and r²SCAN+rVV10 relaxed it to zero stress. Plain r²SCAN then relaxed its atoms once more. Each site is a random Zr atom of a cell. The film only relaxes about the defect, and isn't melted or annealed with it, so an impurity that was there during growth may be bonded otherwise. Our plane-wave PAW DFT code relaxed each charge at fixed volume and spin, first in r²SCAN (500 eV) from distorted starts and from the neighbouring charges' structures, and then in HSE06 (450 eV) from the best of those, at Γ. Spin–orbit coupling and zero-point motion are left out. Charged cells have Kumagai and Oba's correction, and vertical levels that of Gake et al., both in our own code, with the film's dielectric constants from perturbation theory in r²SCAN, at Γ in one to three of its cells.", "known_error": "In our tests, mostly on vacancies, H and main-group guests in oxides and nitrides, a site's thermodynamic level in HSE06 moved by 0.05 eV in VASP at the same structures (root mean square), by 0.2 in a cell four times as large, and by 0.2 with 60% more starts, which moved a mean of six sites by 0.1. Most hardly moved, and a few by 1 eV or more. Those starts moved HSE06's vertical levels by 0.4 eV, and formation energies in both HSE06 and r²SCAN by 0.2, apart from two sites in Si₃N₄. Where we compared them, HSE06's gaps of such cells lay from about 1.5 eV under measured ones (SiO₂ and AlN) to about 1 over (Nb₂O₅), so whether a level near an edge is in a real film's gap isn't settled.", "check_against_measurements": "In HSE06, eleven vertical levels in amorphous oxides were 0.9 eV from measured absorption, photoemission and detrapping energies (root mean square), which misses our bar of 0.6, though an absorption also has the attraction that these leave out. The error in a change was 1.2 eV, against 2.1 for predicting none. HSE06's thermodynamic levels in two silicate glasses failed against redox potentials in melts: under 80% of pairs were in order, and changes were worse than predicting none. A melt compensates each charge and these cells don't, and the errors follow the defect's charge, by about 1 eV for each unit.", "definitions": "A level is the Fermi level at which two relaxed charges are equal in energy, whatever barrier lies between them. A vertical level keeps the atoms of its first charge, and has no attraction between electron and hole. Each method's edges are its own highest filled and lowest empty levels of the same cell with nothing added. They can be tail states, and they and the film's own traps can lie on the miscoordinated atoms that a fast quench leaves. U is the level at which a charge gains an electron less that at which it loses one. It is given only at sites where every carrier is on or beside the defect, and the spin on the Ca changes in both steps with no bond between anions made or broken, so its mean needn't be the difference of the mean levels. A carrier counts as spread if under about half of it lies in a sphere of 15 atoms' volume. So small a cell can't hold a shallow, hydrogen-like state. A state with no unpaired electron is spin-restricted. Each method has its own state of each charge, which is the lowest that it found, except that one with a spread carrier has to be 0.7 eV lower to count, and one with a carrier trapped elsewhere 0.5 eV. Charges that weren't tried can be lower, as the film itself can trap further carriers. A bond is any contact within 0.45 Å of the covalent radii's sum that no third atom bridges at over 80°. Formation energies have the Fermi level at the method's own valence edge, and exchange atoms with fcc Ca and ω-Zr. They leave out what the glass itself gained, where undoing the defect shows a gain. If the Ca held all the change, its formal valence would be the charge plus 4. An atom's spin or share is that in its Voronoi cell.", "charges_tried": ["0", "−1", "−2"], "site": "1 of 6", "place_angstrom": [7.3, 1.0, 2.21], "bonds_of_the_Zr_that_was_there_in_r2scan": "O at 2.06, O at 2.08, O at 2.08, O at 2.10, O at 2.17, O at 2.21 Å", "the_host_cells_atoms_by_number_of_bonds_in_r2scan": {"O": {"2": 1, "3": 48, "4": 23}, "Zr": {"5": 1, "6": 12, "7": 23}}, "structure_before_relaxing_made_from_the_r2scan_host": {"lattice_angstrom": [[10.781, -0.243, 0.271], [-0.239, 11.402, 0.036], [0.272, 0.034, 10.858]], "positions_angstrom": {"O1": [11.08, 0.84, 10.55], "O2": [0.97, 1.37, 7.25], "O3": [10.12, 6.13, 8.56], "O4": [5.57, 4.63, 1.1], "O5": [1.54, 9.35, 1.35], "O6": [9.0, 8.12, 9.72], "O7": [5.75, 11.24, 7.45], "O8": [2.54, 5.81, 5.42], "O9": [9.94, 6.13, 0.72], "O10": [10.01, 3.56, 1.99], "O11": [0.52, 10.02, 9.43], "O12": [8.1, 4.27, 5.64], "O13": [11.04, 8.69, 3.85], "O14": [5.45, 4.95, 3.89], "O15": [10.36, 9.97, 7.36], "O16": [4.99, 7.62, 0.93], "O17": [-0.52, 7.84, 6.15], "O18": [5.62, 1.86, 1.36], "O19": [8.41, 4.07, 10.84], "O20": [6.07, 11.73, 3.92], "O21": [2.15, 5.17, 8.2], "O22": [10.06, 2.67, 4.63], "O23": [7.68, 6.67, 6.72], "O24": [0.89, 3.88, 10.21], "O25": [4.41, 1.62, 6.08], "O26": [2.54, 5.73, 0.32], "O27": [3.29, 10.88, 4.7], "O28": [9.12, -0.2, 4.6], "O29": [1.23, 0.35, 2.14], "O30": [2.76, -0.11, 10.47], "O31": [3.28, 3.02, 0.6], "O32": [5.83, 7.79, 3.59], "O33": [5.27, 1.02, 9.83], "O34": [-0.43, 5.56, 4.37], "O35": [0.93, 6.89, 2.11], "O36": [8.14, 5.87, 2.97], "O37": [4.39, 6.22, 8.71], "O38": [1.71, 8.08, 8.19], "O39": [9.53, 9.22, 1.45], "O40": [6.79, 6.54, 9.44], "O41": [3.18, 8.34, 5.77], "O42": [7.19, 1.91, 5.92], "O43": [7.02, 2.24, 8.62], "O44": [8.09, 4.61, 8.17], "O45": [1.83, 4.36, 2.76], "O46": [7.95, 9.43, 6.35], "O47": [5.34, 3.95, 9.29], "O48": [3.11, 2.7, 8.68], "O49": [8.62, 0.52, 7.54], "O50": [9.14, 12.41, 2.06], "O51": [3.34, 8.42, 10.37], "O52": [5.46, 3.86, 6.73], "O53": [7.6, 7.27, 0.99], "O54": [1.35, 13.51, 4.16], "O55": [4.26, 8.84, 8.1], "O56": [7.71, 1.47, 0.09], "O57": [8.6, 8.17, 4.15], "O58": [2.2, 3.26, 6.22], "O59": [4.01, -0.4, 2.04], "O60": [6.9, -1.09, 1.78], "O61": [2.76, 11.06, 7.49], "O62": [4.19, 2.66, 3.62], "O63": [8.66, 10.75, 9.94], "O64": [9.89, 2.33, 8.91], "O65": [3.8, 6.16, 2.57], "O66": [6.35, 9.64, 9.93], "O67": [5.17, 6.74, 6.21], "O68": [7.3, 2.79, 3.3], "O69": [0.91, -0.24, 4.74], "O70": [3.38, 8.62, 3.16], "O71": [10.54, 3.9, 6.92], "O72": [5.75, 9.67, 5.21], "Zr73": [6.19, 6.28, 2.16], "Zr74": [4.95, 2.17, 7.93], "Zr75": [7.76, 9.18, 0.33], "Zr76": [7.16, 0.15, 9.12], "Zr77": [3.02, 6.83, 7.28], "Zr78": [8.75, 6.02, 10.06], "Zr79": [9.77, 7.43, 2.54], "Zr80": [0.27, 10.77, 0.55], "Zr81": [10.62, 0.96, 3.77], "Zr82": [2.57, 9.82, 9.11], "Zr83": [2.13, -1.22, 3.24], "Zr84": [5.73, 3.05, 4.8], "Zr85": [5.13, 9.99, 3.16], "Zr86": [10.4, 0.12, 8.64], "Zr87": [6.22, 5.5, 7.68], "Zr88": [3.86, 4.08, 2.33], "Zr89": [1.07, 3.33, 8.03], "Zr90": [9.64, 2.4, 0.26], "Zr91": [5.27, 7.92, 9.79], "Zr92": [7.38, -0.11, 5.74], "Zr93": [3.96, 6.89, 4.46], "Zr94": [7.01, 7.96, 5.35], "Zr95": [8.51, 2.8, 7.26], "Zr96": [2.76, 7.63, 1.37], "Zr97": [10.51, 8.19, 8.39], "Zr98": [3.4, 4.5, 9.7], "Zr99": [1.14, 4.1, 4.72], "Zr100": [0.68, 5.1, 1.08], "Zr101": [4.07, 1.07, 11.47], "Zr102": [4.12, 10.05, 6.43], "Zr103": [8.82, 4.11, 3.72], "Zr104": [6.63, 3.13, 10.69], "Zr105": [2.4, 1.22, 5.74], "Zr106": [9.49, 5.68, 6.56], "Zr107": [9.9, 9.42, 5.4], "Ca108": [7.3, 1.0, 2.21]}}, "gap_in_hse06_ev": 5.28, "gap_in_r2scan_ev": 4.11, "levels": [{"charges": "0/−1", "above_valence_edge_in_hse06_ev": 2.62, "below_conduction_edge_in_hse06_ev": 2.66, "above_valence_edge_in_r2scan_ev": 1.59, "notes_on_hse06": ["Here the spin changes on the atoms beside the Ca, and hardly on the Ca itself."]}, {"charges": "−1/−2", "above_valence_edge_in_hse06_ev": 1.38, "below_conduction_edge_in_hse06_ev": 3.9, "above_valence_edge_in_r2scan_ev": 0.82, "notes_on_hse06": ["Here the spin changes on the atoms beside the Ca, and hardly on the Ca itself."]}, {"charges": "0/−2", "above_valence_edge_in_hse06_ev": 2.0, "below_conduction_edge_in_hse06_ev": 3.28, "above_valence_edge_in_r2scan_ev": 1.2}], "vertical_levels": [{"from_charge": "−1", "to_charge": "−2", "above_valence_edge_in_hse06_ev": 3.46, "below_conduction_edge_in_hse06_ev": 1.82}], "states_in_hse06": [{"charge": "0", "unpaired_electrons": 0, "carriers": "on or beside the defect", "lowest_of_the_charges_tried_at_fermi_levels": "below 2.00 eV", "formation_energy_in_r2scan_ev": 3.97, "bonds_of_the_added_Ca": "O at 2.27, O at 2.33, O at 2.33, O at 2.34, O at 2.35, O at 2.46, O at 2.77 Å", "new_bonds_between_anions": ["O18–O62 at 1.43 Å"], "unpaired_electrons_tried_in_either_method": [0, 2], "starts": {"HSE06": 2, "r²SCAN": 17}, "largest_force_ev_per_angstrom": 0.017, "relaxed_positions_of_atoms_that_moved_over_0.15_angstrom": {"O1": [11.2, 0.98, 10.34], "O4": [5.57, 4.51, 1.26], "O5": [1.3, 9.24, 1.37], "O8": [2.33, 5.9, 5.43], "O9": [10.04, 6.35, 0.83], "O10": [9.84, 3.7, 1.91], "O12": [8.26, 4.15, 5.7], "O13": [11.38, 8.68, 4.03], "O14": [4.49, 3.97, 4.14], "O16": [4.94, 7.54, 0.8], "O18": [5.59, 1.7, 1.53], "O20": [6.03, 11.74, 4.13], "O22": [10.2, 2.72, 4.44], "O23": [7.56, 6.57, 6.41], "O27": [3.43, 10.81, 4.66], "O28": [9.25, -0.12, 4.51], "O29": [1.58, 0.42, 2.07], "O35": [1.19, 6.81, 2.2], "O36": [7.54, 5.85, 3.47], "O39": [9.56, 9.47, 1.35], "O40": [6.8, 6.63, 9.24], "O46": [8.12, 9.32, 6.07], "O50": [9.72, 12.35, 1.85], "O52": [5.66, 3.69, 6.73], "O53": [7.52, 7.18, 0.86], "O54": [1.59, 13.56, 4.14], "O57": [8.93, 8.23, 3.84], "O59": [4.07, -0.6, 1.96], "O60": [6.96, -1.37, 1.92], "O62": [4.67, 2.05, 2.56], "O65": [3.97, 6.09, 2.62], "O67": [4.9, 6.47, 6.18], "O69": [1.04, -0.16, 4.69], "O72": [5.87, 9.51, 5.24], "Zr79": [10.41, 7.86, 2.37], "Zr80": [0.25, 11.07, 0.51], "Zr81": [10.85, 1.03, 3.7], "Zr83": [2.31, -1.17, 3.22], "Zr84": [5.76, 2.49, 4.67], "Zr92": [7.49, -0.22, 5.75], "Zr93": [3.8, 6.91, 4.5], "Zr94": [7.3, 7.81, 4.9], "Zr107": [10.05, 9.46, 5.36], "Ca108": [7.71, 0.78, 2.39]}}, {"charge": "−1", "unpaired_electrons": 1, "carriers": "on or beside the defect", "formation_energy_in_r2scan_ev": 5.57, "correction_included_in_hse06_ev": 0.16, "bonds_of_the_added_Ca": "O at 2.26, O at 2.33, O at 2.35, O at 2.36, O at 2.37, O at 2.37 Å", "atoms_with_most_spin": [{"atom": "O18", "spin": 0.48, "from_the_added_atom_angstrom": 2.4, "bonds": "Zr at 2.06, Zr at 2.11, Ca at 2.36 Å"}, {"atom": "O62", "spin": 0.48, "from_the_added_atom_angstrom": 3.6, "bonds": "Zr at 2.10, Zr at 2.29, Zr at 2.37 Å"}], "other_minima": [{"uncorrected_energy_over_this_in_hse06_ev": 0.43, "unpaired_electrons": 1}, {"uncorrected_energy_over_this_in_hse06_ev": 0.51, "unpaired_electrons": 1}, {"uncorrected_energy_over_this_in_hse06_ev": 0.93, "unpaired_electrons": 1}], "unpaired_electrons_tried_in_either_method": [1], "starts": {"HSE06": 4, "r²SCAN": 11}, "largest_force_ev_per_angstrom": 0.045, "relaxed_positions_of_atoms_that_moved_over_0.15_angstrom": {"O1": [11.18, 0.98, 10.34], "O5": [1.29, 9.24, 1.38], "O8": [2.33, 5.87, 5.42], "O9": [10.04, 6.35, 0.83], "O10": [9.86, 3.7, 1.92], "O12": [8.24, 4.16, 5.7], "O13": [11.36, 8.68, 4.05], "O14": [4.74, 4.31, 4.11], "O20": [6.03, 11.69, 4.08], "O22": [10.14, 2.71, 4.44], "O23": [7.55, 6.57, 6.42], "O28": [9.23, -0.12, 4.52], "O29": [1.54, 0.4, 2.12], "O35": [1.17, 6.82, 2.22], "O36": [7.57, 5.87, 3.43], "O39": [9.56, 9.48, 1.34], "O40": [6.8, 6.64, 9.25], "O46": [8.09, 9.33, 6.07], "O50": [9.69, 12.36, 1.85], "O52": [5.63, 3.71, 6.73], "O53": [7.51, 7.18, 0.86], "O54": [1.5, 13.56, 4.18], "O57": [8.92, 8.25, 3.84], "O59": [4.06, -0.62, 1.99], "O60": [6.95, -1.39, 1.9], "O62": [4.27, 2.08, 2.89], "O67": [4.9, 6.47, 6.22], "O72": [5.85, 9.5, 5.23], "Zr79": [10.4, 7.87, 2.38], "Zr80": [0.27, 11.09, 0.53], "Zr81": [10.8, 1.02, 3.71], "Zr83": [2.29, -1.18, 3.25], "Zr84": [5.67, 2.59, 4.62], "Zr93": [3.83, 6.81, 4.49], "Zr94": [7.3, 7.81, 4.91], "Zr101": [4.08, 1.07, 11.68], "Ca108": [7.62, 0.83, 2.31]}}, {"charge": "−2", "unpaired_electrons": 0, "lowest_of_the_charges_tried_at_fermi_levels": "above 2.00 eV", "formation_energy_in_r2scan_ev": 6.38, "correction_included_in_hse06_ev": 0.44, "bonds_of_the_added_Ca": "O at 2.22, O at 2.31, O at 2.33, O at 2.35, O at 2.39, O at 2.43 Å", "unpaired_electrons_tried_in_either_method": [0], "starts": {"HSE06": 2, "r²SCAN": 10}, "largest_force_ev_per_angstrom": 0.011, "relaxed_positions_of_atoms_that_moved_over_0.15_angstrom": {"O1": [11.19, 0.98, 10.35], "O5": [1.27, 9.24, 1.39], "O7": [5.86, 11.03, 7.36], "O9": [10.06, 6.36, 0.84], "O10": [9.91, 3.72, 1.96], "O13": [11.36, 8.68, 4.06], "O14": [5.1, 4.85, 4.04], "O18": [5.62, 1.83, 1.12], "O19": [8.44, 4.26, 10.86], "O22": [10.1, 2.72, 4.46], "O23": [7.57, 6.59, 6.45], "O28": [9.26, -0.14, 4.56], "O29": [1.45, 0.37, 2.16], "O33": [5.14, 0.82, 9.65], "O35": [1.15, 6.83, 2.24], "O36": [7.69, 5.94, 3.42], "O39": [9.54, 9.48, 1.34], "O40": [6.82, 6.63, 9.31], "O46": [8.08, 9.33, 6.07], "O50": [9.65, 12.38, 1.87], "O51": [3.37, 8.59, 10.42], "O56": [7.87, 1.67, 0.07], "O57": [8.92, 8.31, 3.85], "O60": [6.91, -1.33, 1.81], "O62": [4.27, 2.48, 3.5], "O67": [4.94, 6.53, 6.29], "O68": [7.24, 2.96, 3.38], "O72": [5.84, 9.47, 5.19], "Zr79": [10.38, 7.88, 2.39], "Zr80": [0.24, 11.08, 0.54], "Zr83": [2.28, -1.15, 3.26], "Zr94": [7.3, 7.82, 4.91], "Zr102": [4.21, 9.93, 6.4], "Ca108": [7.49, 0.95, 2.23]}}]}